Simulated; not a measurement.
{"formula": "Ti3Ni2Al3", "space_group": "P-62m", "property": "orbital make-up of the electronic states", "method": {"name": "r²SCAN, with Löwdin's projections of the states", "program": "our DFT code", "known_error": "In our tests on 61 crystals, our DFT code and VASP agreed within 0.05 eV on a centre and 1 point on a share nine times in ten, but another choice of orbitals often changes a share by 10 to 60% of itself, and typically moves a centre by 0.1 eV, or by 0.3 for an early metal's d and 0.7 for a metal's p."}, "notes": ["Our DFT code projects the states on free atoms' orbitals, made orthogonal by Löwdin's method, and our own script averages over energy, so counts and shares are approximate.", "A shell's centre is the mean energy of the middle 80% of its filled states, over all its element's atoms, and its marks are the means around their 10% and 90% points. Its count includes its share of the bonds, so a formally empty shell has one too.", "Energies are from the Fermi level, and states are counted down to −12 eV, or −17 for Ti 3d and Al 3p. A shell may have gaps between its marks, so its centre is a mean and needn't be a level. Weight in a distant band can pull a mark far out, and the centre too.", "Densities of states are of both spins, and are converged to about 5%, except beside narrow peaks and in dips. Those at the Fermi level are averaged over about 0.1 eV, so beside a steep edge they take in its tail.", "The rest of the states lies in shells that aren't named, such as most elements' outer s, or in no orbital, as between the atoms. Most metals' empty p shells aren't projected on, so their neighbours' counts and shares take in part of that weight."], "values": {"filled_shells": {"Ti 3d": {"electrons_per_atom": 2.9, "centre_eV": -2.06, "lower_mark_eV": -4.4, "upper_mark_eV": -0.3}, "Ni 3d": {"electrons_per_atom": 8.8, "centre_eV": -2.7, "lower_mark_eV": -3.7, "upper_mark_eV": -1.4}, "Al 3p": {"electrons_per_atom": 2.5, "centre_eV": -3.1, "lower_mark_eV": -6.6, "upper_mark_eV": -0.7}}, "states_at_the_fermi_level_per_eV_per_atom": 0.73, "mean_states_per_eV_per_atom_in_ranges_from_the_fermi_level": {"−1.5 to 0 eV": 0.68, "−0.3 to 0 eV": 0.61, "0 to 0.3 eV": 0.88, "0 to 1.5 eV": 0.93}, "shares_at_the_fermi_level_percent": {"Ti 3d": 59, "Ni 3d": 21, "Al 3p": 11, "the rest": 9}, "states_at_the_fermi_level_per_eV_per_atom_of_its_element": {"Ti 3d": 1.14, "Ni 3d": 0.61, "Al 3p": 0.22}}, "structure": {"cell": {"a": 6.713, "c": 3.016}, "sites": [["Ti", "3f", 0.4151, 0, 0], ["Ni", "2d", "1/3", "2/3", 0.5], ["Al", "3g", 0.7645, 0, 0.5]], "relaxed_in": "r²SCAN", "starting_structure": "a calculated one from the Alexandria database"}, "ground_state": {"method": "r²SCAN", "program": "our DFT code", "energy_above_hull_meV_per_atom": 59, "magnetic_order": "none"}, "notes_on_the_results": {"notes": ["Within 1.5 eV of the Fermi level the density of states, per eV and atom and averaged over about 0.1 eV, is highest (1.63) at +1.15 eV. Within 1.5 eV of the Fermi level it is lowest (0.51) at +0.50 eV."]}, "run_times": {"this_property": ["Our DFT code, r²SCAN single point with density of states (8 atoms, 432 k-points, 3,168-point k-mesh for the density of states): 57 s on 4 vCPUs (AMD EPYC)."]}}